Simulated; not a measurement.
{"formula": "GeO2", "space_group": "P4_2/mnm", "property": "point defect", "of": {"defect": "interstitial H"}, "method": {"name": "r²SCAN supercell at one k-point, searched from several starting structures in PBEsol, corrected for its size, and set against HSE06's band edges", "program": "VASP 6.6.1, with our DFT code for the band edges and the permittivity, and pydefect 0.10.1 for the correction", "known_error": "Hydrogen's levels were 0.07 eV from measured ones on average in eight semiconductors, though in wide gaps it came out deep where a shallow state is also seen; formation energies were 0.5 eV off for Schottky and Frenkel pairs, nearly all in halides, and a like calculation of neutral oxygen vacancies was 0.8 eV off."}, "notes": ["Charges from +1 to −1 were calculated, in a supercell of 96 atoms whose images lie 10.5 Å apart. There, at one mean-value k-point, away from Γ, VASP relaxed ten defect structures with PBEsol, and then, with r²SCAN, the best at each charge that the defect held. A relaxation stops, often at its first step in the second functional, once it is predicted to gain under 4 meV more in the first or 8 meV in the second, and that gain is counted. One that runs out of steps may have up to 50 meV left. The size correction (after Kumagai and Oba) uses a static permittivity of 10.4 to 14.1 by axis.", "The remaining notes are on the crystal's structure and ground state.", "The gap in r²SCAN is typically 20 to 30% too narrow, by our tests."], "caution": "Some of these results are doubtful; see the notes after them.", "structure": {"cell": {"a": 4.411, "c": 2.87}, "sites": [["Ge", "2a", 0, 0, 0], ["O", "4f", 0.306, 0.306, 0]], "relaxed_in": "r²SCAN", "starting_structure": "a calculated one from the Materials Project"}, "values": {"host_band_gap_eV": 3.73, "stable_charges": [1, 0], "transition_levels": [{"charges": "+1/0", "above_valence_band_eV": 3.71, "below_conduction_band_eV": 0.02, "kind": "shallow donor"}], "formation_energy_with_fermi_level_at_valence_band_top_eV": {"+1": -1.4, "0": 2.31}, "formation_energy_with_fermi_level_in_mid_gap_eV": 0.46, "growth_for_these_energies": {"favours_the_defect": "most", "chemical_potentials_from_elements_at_0_K_eV": {"H": -0.71}, "in_equilibrium_with": ["H₂ gas at 1000 K and 1 bar"]}}, "ground_state": {"method": "r²SCAN", "program": "our DFT code", "energy_above_hull_meV_per_atom": 0, "magnetic_order": "none"}, "notes_on_the_results": {"notes": ["Aligned by the mean electrostatic potential, HSE06's valence-band top lies 0.93 eV below r²SCAN's, and its conduction-band bottom 0.32 eV above r²SCAN's, whose gap is 2.48 eV with the supercell's settings. Unless it is said below, a deep level stays put while those edges move, so its depth changes by that edge's shift.", "The level (+1/0) is shallow: no deeper state of its electron was found by a search that began in PBEsol, and a hydrogen-like model with a calculated band mass of 0.27 free-electron masses binds it by roughly 0.022 eV.", "At a charge of +1, it has 1 O at 1.01 Å.", "H₂ is taken as no richer than at 1000 K and 1 bar, and all else is at 0 K. Steam and hydrogen's other gaseous compounds are counted only as solids at 0 K, so in a crystal that hydrogen reduces easily the true formation energy is higher. With the Fermi level less than 1.40 eV above the valence-band top its energy is below zero, so it would form until it had pushed the Fermi level back.", "Only the nearest neighbours are listed, so longer bonds may be left out. HSE06 often makes so wide a gap too narrow, by a few tenths of an eV or, in the widest, by over 2 eV, so levels may lie further from one edge or both than is given, and one just inside the true gap may be missed. The edges' error also passes into the formation energies of charged states, and of those with a shallow or localised carrier.", "The remaining notes are on the crystal's structure and ground state.", "The crystal's relaxation began in space group Pnnm with 6 atoms in the primitive cell, and ended within 0.03 Å of the higher symmetry of space group P4_2/mnm."]}, "run_times": {"this_property": ["Our DFT code, r²SCAN single point (6 atoms, 160 k-points): 4 s on 4 vCPUs (AMD EPYC).", "Our DFT code, HSE06 single point (6 atoms, 200 k-points): 8 s on 16 vCPUs (AMD EPYC).", "Our DFT code, r²SCAN single point with band energies (6 atoms, 490 k-points, bands at 4 k-points): 6 s on 4 vCPUs (AMD EPYC).", "Our DFT code, r²SCAN DFPT Γ-point phonons, permittivity and Born charges with their ground state (6 atoms, 250 k-points, further k-points of its own for the field's response): 23 s on 4 vCPUs (AMD EPYC).", "pydefect, finite-size charge corrections, 12 runs: 2 to 3 s each on 4 vCPUs (AMD EPYC), summing to 34 s.", "Its runs, timed or not, include those on the perfect crystal, and any on an element, but not those behind its hull of competing phases."]}}